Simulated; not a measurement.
{"formula": "KBr2F8", "space_group": "C2/m", "property": "phonon spectrum", "method": {"name": "harmonic phonons by finite displacements in r²SCAN+rVV10", "program": "Our DFT code for the forces and phonopy 4.13 for the interpolation, with our own scripts for the force constants and sums", "known_error": "In our tests of r²SCAN, 11 of 136 crystals with a measured structure had an imaginary mode, and in 7 crystals whose lowest mode was at 20i to 73i cm⁻¹, VASP's lay within 9 cm⁻¹ of it."}, "notes": ["The force constants are from frozen waves at 6 distinct wavevectors, on a superlattice that is at least 11 Å across.", "The zone's boundary is listed only where a wave doubles the cell.", "The dispersion's lines are in the reciprocal axes of the conventional cell, and run from Γ up to the wave that doubles the primitive cell. A point with * is interpolated, which is least sure for the lowest branches, and can make a real mode imaginary. Without the LO–TO splitting, its longitudinal modes may be too low at ζ = 0, and any interpolated point is less sure.", "A negative frequency is an imaginary one.", "Wavevectors q are in the reciprocal axes of the conventional cell.", "The remaining notes are on the crystal's structure and ground state.", "r²SCAN+rVV10 can choose the wrong magnetic order, or give one to a crystal that really has none."], "caution": "Some of these results are doubtful; see the notes after them.", "values": {"has_imaginary_modes": true, "most_imaginary_frequency_cm-1": -46, "most_imaginary_at": "q = (0, 0, 1/2)", "highest_frequency_cm-1": 607, "optical_frequencies_at_gamma_cm-1": [-43, -40, 49, 61, 81, 97, 104, 119, 133, 139, 151, 167, 169, 193, 194, 197, 205, 216, 227, 247, 247, 296, 455, 460, 497, 505, 512, 514, 519, 561], "frequencies_at_zone_boundary_cm-1": {"q = (0, 0, 1/2)": [-46, -36, -23, 35, 40, 48, 63, 83, 85, 94, 112, 112, 133, 159, 173, 189, 190, 194, 199, 202, 207, 244, 249, 277, 283, 455, 458, 488, 491, 513, 535, 542, 542], "q = (1/2, 1/2, 1/2)": [-13, 23, 29, 45, 46, 57, 66, 76, 85, 96, 123, 133, 135, 155, 162, 186, 188, 193, 200, 203, 208, 238, 244, 255, 285, 458, 465, 487, 499, 518, 520, 549, 583], "q = (1/2, 1/2, 0)": [-4, 20, 40, 40, 52, 58, 63, 64, 96, 114, 125, 130, 134, 155, 172, 176, 187, 190, 201, 202, 215, 235, 242, 244, 291, 461, 465, 486, 494, 511, 523, 562, 607], "q = (1, 0, 0)": [27, 35, 44, 48, 50, 56, 69, 87, 100, 101, 116, 122, 126, 153, 173, 183, 190, 192, 198, 203, 207, 236, 238, 240, 289, 470, 481, 493, 493, 524, 527, 559, 561], "q = (1, 0, 1/2)": [33, 42, 44, 48, 61, 63, 64, 85, 87, 101, 108, 121, 131, 159, 166, 186, 189, 193, 195, 200, 207, 235, 238, 247, 286, 471, 478, 497, 501, 520, 525, 531, 555]}, "dispersion_cm-1": {"(ζ, 0, 0)": {"ζ = 0": [-43, -40, 0, 0, 0, 49, 61, 81, 97, 104, 119, 133, 139, 151, 167, 169, 193, 194, 197, 205, 216, 227, 247, 247, 296, 455, 460, 497, 505, 512, 514, 519, 561], "ζ = 1/2*": [-26, -25, -10, 24, 43, 44, 48, 82, 89, 117, 120, 127, 137, 141, 170, 179, 191, 193, 193, 207, 212, 237, 242, 243, 292, 461, 464, 495, 498, 502, 543, 544, 572], "ζ = 1": [27, 35, 44, 48, 50, 56, 69, 87, 100, 101, 116, 122, 126, 153, 173, 183, 190, 192, 198, 203, 207, 236, 238, 240, 289, 470, 481, 493, 493, 524, 527, 559, 561]}, "(0, ζ, 0)": {"ζ = 0": [-43, -40, 0, 0, 0, 49, 61, 81, 97, 104, 119, 133, 139, 151, 167, 169, 193, 194, 197, 205, 216, 227, 247, 247, 296, 455, 460, 497, 505, 512, 514, 519, 561], "ζ = 1/2*": [-8, 5, 22, 43, 44, 68, 74, 86, 98, 101, 116, 133, 146, 155, 164, 178, 195, 195, 196, 200, 215, 231, 242, 243, 292, 456, 465, 494, 512, 516, 527, 531, 595], "ζ = 1": [27, 35, 44, 48, 50, 56, 69, 87, 100, 101, 116, 122, 126, 153, 173, 183, 190, 192, 198, 203, 207, 236, 238, 240, 289, 470, 481, 493, 493, 524, 527, 559, 561]}, "(0, 0, ζ)": {"ζ = 0": [-43, -40, 0, 0, 0, 49, 61, 81, 97, 104, 119, 133, 139, 151, 167, 169, 193, 194, 197, 205, 216, 227, 247, 247, 296, 455, 460, 497, 505, 512, 514, 519, 561], "ζ = 1/4*": [-45, -37, 20, 31, 36, 39, 50, 83, 94, 99, 114, 120, 136, 155, 170, 176, 193, 195, 197, 204, 212, 245, 248, 249, 294, 455, 459, 492, 497, 507, 529, 530, 555], "ζ = 1/2": [-46, -36, -23, 35, 40, 48, 63, 83, 85, 94, 112, 112, 133, 159, 173, 189, 190, 194, 199, 202, 207, 244, 249, 277, 283, 455, 458, 488, 491, 513, 535, 542, 542]}}, "density_of_states": {"bin_width_cm-1": 40, "percent_of_modes": [7, 12, 11, 9, 15, 9, 6, 3, 0, 0, 0, 6, 9, 6, 2, 0], "percent_imaginary": 3.8}, "mean_frequency_cm-1": null, "zero_point_energy_meV_per_atom": null, "vibrational_entropy_J_per_K_mol_atoms": null, "isochoric_heat_capacity_J_per_K_mol_atoms": null}, "structure": {"cell": {"a": 8.178, "b": 8.044, "c": 6.475, "beta": 117.98}, "sites": [["K", "2a", 0, 0, 0], ["Br", "4i", 0.3965, 0, 0.7261], ["F", "4i", 0.1758, 0, 0.74], ["F", "4i", 0.3682, 0, 0.2586], ["F", "8j", 0.098, 0.2688, 0.2615]], "relaxed_in": "r²SCAN+rVV10", "starting_structure": "a calculated one from the Alexandria database"}, "ground_state": {"method": "r²SCAN+rVV10", "program": "our DFT code", "energy_above_hull_meV_per_atom": 56, "magnetic_order": "antiferromagnetic"}, "notes_on_the_results": {"notes": ["No Born charges could be had, so the LO–TO splitting is left out near Γ, and the top of each band of modes may be too low. So may the highest frequency, and any gap between the bands may be too wide or not be real.", "There are imaginary modes at 4 of the 6 wavevectors that were calculated. The lowest calculated mode is 46i cm⁻¹ at q = (0, 0, 1/2). It has 100% of its kinetic energy on F. F moves furthest. So the crystal would distort at 0 K, unless zero-point motion prevents it. Heat can make such a structure stable, which harmonic phonons can't show.", "The sums over the modes don't count as values, since they need every mode to be real. With every imaginary mode, which is 3.8% of all, taken as a real one of the same size, the sums over the zone give a mean frequency of 228 cm⁻¹, a zero-point energy of 42.4 meV per atom, and at 298 K an entropy of 33.8 and a heat capacity of 21.8 J/(K·mol of atoms). The lowest gap in the spectrum runs from 216 to 227 cm⁻¹.", "The forces are those of its calculated antiferromagnetic order at 0 K.", "The remaining notes are on the crystal's structure and ground state.", "Another structure of this formula, one from Alexandria in space group P-1, lies 5 meV per atom below the crystal.", "In r²SCAN+rVV10, a gap as narrow as this crystal's is often half the real one, or less."]}, "run_times": {"this_property": ["Our DFT code, r²SCAN+rVV10 single point, 92 runs (spin-polarised): from 32 s (22 atoms, 144 k-points) to 9.6 min (44 atoms, 72 k-points) on 16 vCPUs, summing to 5.0 h.", "Our DFT code, PBEsol single point (22 atoms, 24 k-points, spin-polarised): 32 s on 4 vCPUs (AMD EPYC).", "Our DFT code, PBEsol relaxation, 3 runs (22 atoms, spin-polarised): from 20 s (96 k-points, 2 steps) to 78 s (48 k-points, 15 steps) on 16 vCPUs (AMD EPYC), summing to 2.5 min.", "Our DFT code, PBEsol single point with band energies, 2 runs (22 atoms, 96 k-points, spin-polarised): 17 s (bands at 43 k-points) and 24 s (bands at 123 k-points) on 16 vCPUs (AMD EPYC).", "phonopy, phonon spectrum and thermal properties from given force constants (11 atoms): 2 s on 4 vCPUs (Intel Xeon).", "phonopy, phonon density of states from given force constants (11 atoms): 2 s on 4 vCPUs (Intel Xeon).", "phonopy, phonon dispersion from given force constants (11 atoms): 1 s on 4 vCPUs (Intel Xeon).", "Together these used 80 vCPU-hours."]}}